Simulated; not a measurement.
{"formula": "Na3SnSi3O9F", "space_group": "C2/m", "property": "refractive index and optical absorption", "method": {"name": "r²SCAN by independent particles, moved to HSE06's gap, without excitons, local fields, phonons or spin–orbit coupling", "program": "dft", "known_error": "In our tests on 54 crystals with direct gaps over 1.2 eV, it missed the refractive index measured below the gap by 3% on average, while Abbe numbers were about a quarter too high, and absorption near the edge was often only half the measured."}, "notes": ["The remaining notes are on the crystal's structure and ground state.", "The gap in r²SCAN is typically 20 to 30% too narrow, by our tests."], "values": {"refractive_index_at_long_wavelengths": 1.54, "electronic_permittivity": 2.37, "refractive_index_at_589_nm": 1.55, "birefringence_at_long_wavelengths": 0.007, "birefringence_at_589_nm": 0.008, "abbe_number": 68, "onset_of_direct_absorption_at_1_per_μm_eV": 6.68, "onset_above_band_gap_eV": 0.7, "onset_of_direct_absorption_at_10_per_μm_eV": 7.32, "direct_absorption_at_589_nm_per_μm": 0, "efficiency_of_an_ideal_solar_cell_0.5_μm_thick_by_direct_absorption_percent": 0.0}, "structure": {"cell": {"a": 10.561, "b": 13.98, "c": 6.527, "beta": 111.78}, "sites": [["Na", "4i", 0.0112, 0, 0.7626], ["Na", "8j", 0.2423, 0.1356, 0.5796], ["Sn", "4g", 0, 0.2238, 0], ["Si", "4h", 0, 0.2856, 0.5], ["Si", "8j", 0.2023, 0.3895, 0.8986], ["O", "4i", 0.3421, 0, 0.0915], ["O", "8j", 0.051, 0.2227, 0.3387], ["O", "8j", 0.1287, 0.3539, 0.6405], ["O", "8j", 0.1347, 0.114, 0.0364], ["O", "8j", 0.1496, 0.3245, 0.0549], ["F", "4i", 0.1491, 0, 0.5693]], "relaxed_in": "r²SCAN", "starting_structure": "a measured one from the Crystallography Open Database"}, "ground_state": {"method": "r²SCAN", "program": "dft", "energy_above_hull_meV_per_atom": 0, "magnetic_order": "none"}, "notes_on_the_results": {"notes": ["Every transition is moved up by 1.14 eV, which makes the least direct gap 6.14 eV, as in HSE06. The band gap in HSE06 is 5.98 eV, and without phonons nothing is absorbed between the two.", "The transition across r²SCAN's least direct gap, at Γ, is forbidden or nearly so: its Kane energy 2|p|²/m is under 0.01 eV. The first transition at that point whose mean Kane energy is 1 eV or more lies 0.97 eV higher.", "Direct absorption that is under 1 per μm, but can still matter in a thick piece, begins at the least direct gap of 6.14 eV.", "Some polarisation reaches 1 per μm at 6.31 eV, and at 6.93 eV all of them do, a spread of 0.62 eV. The first polarisation lies at 7° from a and the last nearly perpendicular to the ab plane, 89° apart.", "Up to 13 eV, the mean ε₂, smoothed by 0.1 eV, has peaks of 1.1 at 8.4 eV and 2.7 at 11.8 eV.", "The onsets share the error of HSE06's gap. In our tests on crystals other than halides to which it gave 4 to 6 eV, HSE06 missed 14 measured band gaps by 0.4 eV on average, nearly always too narrow, and 28 edges of absorption by as much, either way."]}, "run_times": {"this_property": ["HSE06 single point with band energies (34 atoms, 12 k-points, bands at 3 k-points): 32 s on 16 vCPUs (AMD EPYC).", "r²SCAN single point with independent-particle optics, 2 runs (34 atoms, 45 k-points): 17 s (1 k-point for the optics, 63 empty bands) and 4.1 min (98 empty bands, k·p interpolation between the k-points) on 16 vCPUs (AMD EPYC).", "Together these used 79 vCPU-minutes."]}}